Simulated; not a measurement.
{"formula": "C4H5N2O3P", "space_group": "P2_1/c", "property": "relaxed structure and formation energy", "method": {"name": "r²SCAN+rVV10", "program": "dft", "known_error": "On molecular and organic crystals with hydrogen in our tests, none with a Hubbard U, it put 14 formation energies 0.1 eV per atom below their measured enthalpies, and made volumes 5% too small, on average."}, "notes": ["The hull is built from a list of measured and predicted phases of these elements, in the same method. Most of those were relaxed by a learned potential and then loosely by DFT, which in a few left the potential's cell as it was.", "The formation energy leaves out zero-point energy, which matters with so much hydrogen.", "The cohesive energy is relative to free atoms, and not to free molecules.", "An organic compound can lie far above the hull and still keep, since its bonds change only over high barriers.", "The groups are judged by their atoms' distances, and leave out bonds to metals.", "A label such as C1 counts that element's sites, in the structure's order.", "Our list of phases has no other structure of this formula, so none was compared.", "In a crystal of molecules, the gap in r²SCAN+rVV10 was typically 35 to 45% narrower than by G₀W₀ in our tests."], "values": {"formation_energy_eV_per_atom": -0.587, "energy_above_hull_meV_per_atom": 256, "cohesive_energy_eV_per_atom": 4.87, "band_gap_eV": 2.96, "gap_is_direct": true, "least_direct_gap_eV": 2.96, "density_g_per_cm3": 1.73, "volume_Å3_per_atom": 10.23, "magnetic_order": "none", "covalent_groups_of_non_metals_per_formula_unit": {"C4H5N2O3P": 1}, "dimensions_of_bonding": 0, "is_polar": false, "nearest_neighbours_Å": {"H–O": 1.02, "C–H": 1.08, "C–N": 1.33, "P–O": 1.49}, "neighbours": {"C1, C3 and C4": "1 H at 1.08 Å, 1 N at 1.33 to 1.34 Å and 1 C at 1.39 Å (N–C–C 120 to 122°)", "C2": "1 N at 1.34 Å, 1 C at 1.39 Å (N–C–C 122°) and 1 P at 1.81 Å", "H1, H3 and H5": "1 C at 1.08 Å", "H2": "1 O at 1.07 Å, facing 1 N at 1.47 Å (O–H···N 173°)", "H4": "1 O at 1.02 Å, facing 1 O at 1.49 Å (O–H···O 176°)", "P": "3 O (1 at 1.49, 1 at 1.54 and 1 at 1.56 Å) and 1 C at 1.81 Å", "O1 and O2": "1 H at 1.02 to 1.07 Å and 1 P at 1.54 to 1.56 Å", "O3": "1 P at 1.49 Å", "N1 and N2": "2 C at 1.33 to 1.34 Å (117 to 119° apart)"}, "lowest_mixture_of_other_formulas": [{"formula": "(NH4)4P4O12", "space_group": "Cmce", "share_of_atoms": 0.4, "formation_energy_eV_per_atom": -1.334, "structure_is_from": "the Materials Project"}, {"formula": "(NH4)4P2O7", "space_group": "C2/c", "share_of_atoms": 0.276, "formation_energy_eV_per_atom": -1.087, "structure_is_from": "the Materials Project"}, {"formula": "C", "share_of_atoms": 0.267}, {"formula": "N2", "space_group": "P4_2/mnm", "share_of_atoms": 0.044, "formation_energy_eV_per_atom": -0.047, "structure_is_from": "the Materials Project"}, {"formula": "PN2H", "space_group": "P2_12_12_1", "share_of_atoms": 0.013, "formation_energy_eV_per_atom": -0.521, "structure_is_from": "the Materials Project"}], "energy_above_that_mixture_meV_per_atom": 256}, "measured": ["Measured at an unlisted temperature: a = 7.800 Å, b = 11.293 Å, c = 7.426 Å and β = 91.64° (Ma et al., Dalton Transactions, 2011; COD 7017605). The relaxed volume is 6.1% smaller. In the measured cell, the relaxed fractional coordinates put every atom but H within 0.14 Å of its measured place, and every H within 0.32 Å. A measured place of H is often rough, above all where it was found with X-rays, which hardly see H and put it too near the atom that it is bonded to.", "Measured: volume 10.90 Å³/atom (293 K, diffraction)."], "structure": {"cell": {"a": 7.648, "b": 11.237, "c": 7.143, "beta": 90.06}, "sites": [["C", "4e", -0.0028, 0.1884, 0.2844], ["C", "4e", 0.0493, 0.6927, 0.7359], ["C", "4e", 0.2264, 0.1353, 0.846], ["C", "4e", 0.2731, 0.2459, 0.3727], ["H", "4e", 0.0928, 0.6157, 0.241], ["H", "4e", 0.2123, 0.037, 0.3903], ["H", "4e", 0.3207, 0.0649, 0.8692], ["H", "4e", 0.3545, 0.6515, 0.5038], ["H", "4e", 0.4024, 0.2203, 0.4201], ["P", "4e", 0.271, 0.6482, 0.7933], ["O", "4e", 0.2602, 0.5471, 0.9382], ["O", "4e", 0.3443, 0.591, 0.6101], ["O", "4e", 0.3716, 0.7459, 0.3578], ["N", "4e", 0.0656, 0.1045, 0.7947], ["N", "4e", 0.1582, 0.1591, 0.3416]], "relaxed_in": "r²SCAN+rVV10", "before_relaxation": {"source": "a measured one from the Crystallography Open Database", "space_group": "P2_1/c", "cell": {"a": 7.8, "b": 11.293, "c": 7.426, "beta": 91.64}, "sites": [["C", "4e", 0.0019, 0.1867, 0.2929], ["C", "4e", 0.0446, 0.6964, 0.7267], ["C", "4e", 0.2268, 0.1391, 0.851], ["C", "4e", 0.2737, 0.244, 0.3737], ["H", "4e", 0.0788, 0.6276, 0.2302], ["H", "4e", 0.226, 0.012, 0.38], ["H", "4e", 0.3089, 0.0803, 0.8695], ["H", "4e", 0.333, 0.646, 0.523], ["H", "4e", 0.3857, 0.2259, 0.41], ["P", "4e", 0.2645, 0.6536, 0.7856], ["O", "4e", 0.2569, 0.5543, 0.9247], ["O", "4e", 0.3367, 0.599, 0.6119], ["O", "4e", 0.3598, 0.7401, 0.3503], ["N", "4e", 0.0659, 0.1078, 0.8029], ["N", "4e", 0.1625, 0.1569, 0.3448]]}}, "notes_on_the_results": {"notes": ["DFT reaches this structure both by itself and after a learned potential has taken the relaxation's first steps. No distortion of lower symmetry was looked for, except any that an order of spins or orbitals brings, so the crystal may be unstable against one.", "Its volume ends 6% smaller than in the measured structure from which it began. The calculation leaves out thermal and zero-point expansion.", "The strongest bonds, judged by their lengths, form separate C₄H₅PO₃N₂ groups, and the shortest contact between those is H–N at 1.47 Å. Between atoms other than H it is O–O at 2.51 Å.", "The formation energy is relative to graphite, H₂ molecules, black P (measured enthalpies start from red P or else from white P, which lies higher), O₂ molecules and N₂ molecules.", "The relaxed crystal is itself among the listed phases, and the Materials Project or the COD lists a sample in its space group.", "No moments survive from a start with parallel spins.", "The band gap is direct, at Γ."]}, "run_times": {"relaxation_and_ground_state": ["The learned potential PET-MAD, first guess at the structure, which DFT may not use (60 atoms): 25 s on 4 vCPUs (AMD EPYC).", "r²SCAN+rVV10 single point, 2 runs (60 atoms, spin-polarised): 35 s (18 k-points) and 43 s (16 k-points) on 16 vCPUs (AMD EPYC).", "r²SCAN+rVV10 relaxation, 4 runs (60 atoms): from 43 s (72 k-points, 2 steps) to 3.1 min (16 k-points, 21 steps) on 16 vCPUs, summing to 7.8 min.", "r²SCAN+rVV10 single point with band energies, 2 runs (60 atoms, 18 k-points): 13 s (bands at 15 k-points) and 31 s (bands at 68 k-points) on 16 vCPUs (AMD EPYC).", "Together these used 2.6 vCPU-hours."]}}